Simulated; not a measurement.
{"formula": "La2CuTiS5", "space_group": "Cmc2_1", "property": "lattice thermal conductivity", "of": {"temperature_K": 300}, "method": {"name": "the phonons' Boltzmann equation with three-phonon, four-phonon and isotope scattering but none by spins, and wave-like tunnelling between branches, on forces from r²SCAN", "program": "The DFT code, phono3py 4.13 and FourPhonon 1.3, with our own scripts for the force constants", "known_error": "In our test of r²SCAN near 300 K on 44 crystals that are bonded in three dimensions, it lay typically 13% above single crystals' measured values and 50% above polycrystals', and one in ten was off by a factor of 2. None of those was a metal or a magnet, or held hydrogen."}, "notes": ["The crystal is taken as perfectly ordered, and any mixing of its elements on one kind of site, as in a solid solution, would usually lower the conductivity, and greatly if their masses differ widely.", "The conductivity is a mean over directions, for the perfect lattice as it is at 0 K, whether or not that survives to this temperature.", "The force constants were fitted to the forces in 40 randomly displaced supercells, with Born charges found by perturbation theory with PBEsol+U, on the crystal as relaxed in that, with a U of 4 eV on Ti.", "The strongest bonds set the cubic forces' share, which says little of a loosely held atom.", "The carriers' medians are weighted by the heat that each mode carries, and that of the free path needn't be the product of the other two. These medians follow whichever modes still carry the heat, so more scattering can raise them.", "The carriers' speed along a direction is only its part that way, and the figures that name no direction are of the mean.", "Branches are counted from the lowest at each wavevector.", "The phonons' mesh has 390 wavevectors, and a listed mode's share of the heat is that of all its equivalent wavevectors together. The modes nearest Γ also stand for the longer waves that the mesh misses, so their shares, and those of the lowest frequencies, depend on the mesh.", "Tunnelling between branches is in the conductivity, and is left out of the shares of the heat and of the medians.", "An element's sites are numbered in the order in which the structure lists them.", "The heat capacity and the diffusivity too are the vibrations' alone.", "Wavevectors q are in the reciprocal axes of the conventional cell. After ≡ comes the shortest equivalent one.", "The remaining notes are on the crystal's structure and ground state.", "r²SCAN can choose the wrong magnetic order, or give one to a crystal that really has none."], "caution": "The crystal's structure or ground state is in some doubt; see the notes after the results.", "values": {"conductivity_W_per_m_K": 2.9, "conductivity_by_axis_W_per_m_K": {"a": 4.2, "b": 2.0, "c": 2.6}, "isotopically_pure_conductivity_W_per_m_K": 3.0, "conductivity_in_100_nm_grains_W_per_m_K": 1.9, "conductivity_by_axis_within_one_100_nm_grain_W_per_m_K": {"a": 2.9, "b": 1.3, "c": 1.5}, "frequency_below_which_heat_is_carried_in_100_nm_grains_cm-1": {"50%": 56, "90%": 132}, "percent_of_heat_by_the_lowest_three_branches_in_100_nm_grains": 57, "lattice_thermal_diffusivity_mm2_per_s": 1.6, "isochoric_heat_capacity_MJ_per_m3_K": 1.85, "heat_carriers": {"median_free_path_nm": 45, "median_speed_km_per_s": 2.6, "median_lifetime_ps": 16, "percent_of_heat_capacity_that_carries_half_the_heat": 0.51}, "heat_carriers_along_the_best_direction": {"median_speed_km_per_s": 2.0, "median_lifetime_ps": 11, "percent_of_heat_capacity_that_carries_half_the_heat": 0.52}, "heat_carriers_along_the_worst_direction": {"median_speed_km_per_s": 1.9, "median_lifetime_ps": 19, "percent_of_heat_capacity_that_carries_half_the_heat": 0.19}, "frequency_below_which_heat_is_carried_cm-1": {"50%": 44, "90%": 107}, "percent_of_heat_by_frequency_cm-1": {"0 to 40": 41, "40 to 60": 29, "60 to 80": 13, "80 to 100": 6, "100 to 120": 3, "120 to 140": 3, "140 to 160": 2, "over 160": 4}, "percent_of_heat_by_branch": {"1": 21, "2": 22, "3": 26, "4": 6, "5": 6, "6": 1, "7 to 54": 18}, "modes_that_carry_the_most_heat": [{"branch": 3, "at": "q = (1/13, 0, 0)", "equivalent_wavevectors": 2, "frequency_cm-1": 37, "speed_km_per_s": 5.5, "lifetime_ps": 43, "percent_of_heat": 5.3}, {"branch": 3, "at": "q = (0, 0, 1/5)", "equivalent_wavevectors": 2, "frequency_cm-1": 29, "speed_km_per_s": 5.0, "lifetime_ps": 63, "percent_of_heat": 5.2}, {"branch": 2, "at": "q = (1/13, 0, 1/5)", "equivalent_wavevectors": 4, "frequency_cm-1": 25, "speed_km_per_s": 2.8, "lifetime_ps": 78, "percent_of_heat": 4.0}, {"branch": 3, "at": "q = (0, 1/3, 1/5)", "equivalent_wavevectors": 4, "frequency_cm-1": 42, "speed_km_per_s": 4.1, "lifetime_ps": 26, "percent_of_heat": 2.9}, {"branch": 3, "at": "q = (0, 1/3, 0)", "equivalent_wavevectors": 2, "frequency_cm-1": 32, "speed_km_per_s": 4.7, "lifetime_ps": 31, "percent_of_heat": 2.8}, {"branch": 3, "at": "q = (1/13, 1/3, 0)", "equivalent_wavevectors": 4, "frequency_cm-1": 48, "speed_km_per_s": 4.8, "lifetime_ps": 18, "percent_of_heat": 2.8}, {"branch": 3, "at": "q = (1/13, 0, 1/5)", "equivalent_wavevectors": 4, "frequency_cm-1": 49, "speed_km_per_s": 5.2, "lifetime_ps": 14, "percent_of_heat": 2.5}, {"branch": 2, "at": "q = (1/13, 1/3, 1/5)", "equivalent_wavevectors": 8, "frequency_cm-1": 32, "speed_km_per_s": 2.7, "lifetime_ps": 25, "percent_of_heat": 2.1}], "heat_capacity_weighted_anharmonic_linewidth_percent_of_frequency": 2.0, "cubic_forces_at_classical_thermal_displacements_percent_of_harmonic": 18, "four_phonon_percent_of_heat_carrying_phonons_scattering": 6, "tunnelling_percent_of_conductivity": 6}, "structure": {"cell": {"a": 3.908, "b": 16.566, "c": 11.48}, "sites": [["La", "4a", 0, 0.1168, 0], ["La", "4a", 0, 0.128, 0.3845], ["Cu", "4a", 0, 0.434, 0.2494], ["Ti", "4a", 0, 0.1914, 0.6823], ["S", "4a", 0, 0.0513, 0.6478], ["S", "4a", 0, 0.2922, 0.036], ["S", "4a", 0, 0.3055, 0.3294], ["S", "4a", 0, 0.3474, 0.6887], ["S", "4a", 0, 0.4983, 0.9208]], "relaxed_in": "r²SCAN", "starting_structure": "a calculated one from the Alexandria database"}, "ground_state": {"method": "r²SCAN", "program": "dft", "energy_above_hull_meV_per_atom": 14, "magnetic_order": "antiferromagnetic"}, "notes_on_the_results": {"notes": ["The forces are those of the antiferromagnetic state that was calculated, at 0 K. Its spins then have less symmetry than the crystal, so the fit averages the force constants over their domains, and misses the harmonic forces by 0.7%. Heat that the spins carry is left out, and so is their scattering of phonons. That scattering would lower the lattice's part, above all where the spins are disordered. In our test at 300 K, MnF₂, MnO and MnTe, and NiO and Fe₂O₃ with a U, came out at 0.7 to 1.4 times their measured conductivities, but Cr₂O₃ at 3.4 times.", "The conductivity would be 7% higher without four-phonon scattering, and 1% lower in the relaxation-time approximation.", "Our own correction for the longest sound waves, which phono3py's mesh samples poorly, gives 16% of the conductivity.", "The grains' walls are taken to scatter every phonon. The conductivity in grains includes 0.18 W/(m K) of tunnelling, which was calculated again with the walls' scattering added to the modes' widths. The values by axis within one grain include tunnelling.", "Tunnelling isn't calculated again for the mean values without four-phonon scattering and with one isotope of each element, but is held at 0.18 W/(m K).", "By the fitted force constants, the lowest optical mode at Γ is 52 cm⁻¹, with 69% of its kinetic energy on La (37% on La1 and 33% on La2) and 21% on S; and the lowest mode of the waves that double the cell, at the zone-boundary point q = (1, 0, 0) ≡ (0, 1, 0), is 34 cm⁻¹, moving the atoms mostly along c, with 70% of its kinetic energy on La (38% on La2 and 32% on La1) and 20% on S. Under 40 cm⁻¹ the fit can be off by tens of cm⁻¹, and can hide a weak instability. A mode can be low because its atoms are heavy, so these shares needn't show which atom is held most loosely.", "A separate calculation of its harmonic spectrum, by frozen waves, found no imaginary mode at its own wavevectors.", "The remaining notes are on the crystal's structure and ground state.", "Without a U, the gap in r²SCAN of a compound with moments on an open d shell can be several times too narrow."]}, "run_times": {"this_property": ["Drawing of randomly displaced supercells: 2 s on 4 vCPUs (AMD EPYC).", "r²SCAN single point, 44 runs (spin-polarised): from 48 s (108 atoms, 4 k-points) to 9.4 min (180 atoms, 2×2×2 k-mesh) on 16 vCPUs, summing to 2.2 h.", "PBEsol+U single point, 2 runs (36 atoms, 12 k-points, spin-polarised): 79 to 80 s each on 4 vCPUs (Intel Xeon).", "PBEsol+U single point, 2 runs (36 atoms, spin-polarised): 45 s (60 k-points) and 63 s (64 k-points) on 16 vCPUs (AMD EPYC).", "PBEsol+U search for the lowest filling of the orbitals (36 atoms, 4 k-points, spin-polarised, light settings): 4.1 min on 4 vCPUs (AMD EPYC).", "PBEsol+U relaxation (36 atoms, 36 k-points, spin-polarised, 7 steps): 67 s on 16 vCPUs (AMD EPYC).", "PBEsol+U single point with band energies, 3 runs (36 atoms, 60 k-points, spin-polarised): from 66 s (bands at 32 k-points) to 2.0 min (bands at 10 k-points) on 16 vCPUs, summing to 4.7 min.", "PBEsol+U DFPT permittivity and Born charges with their ground state (36 atoms, 60 k-points, further k-points of its own for the field's response, spin-polarised): 25 min on 16 vCPUs (Intel Xeon).", "phono3py and FourPhonon, phonon Boltzmann transport with three-phonon scattering and randomly sampled four-phonon processes, after a fit of force constants to given forces (18 atoms, 390 three-phonon q-points): 4.2 min on 16 vCPUs (Intel Xeon).", "Together these used 46 vCPU-hours."]}}